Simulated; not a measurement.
{"series": "Ions by the loss of H from ZrHₙ, in the gas", "what_changes": "the number of H ligands, n", "about": "These values are gathered from the members' own records, and the series may have further members that aren't given here. A pair of members is compared in the methods that have both. The methods disagree on it if two put it in opposite orders, each by more than any stated margin, and it's otherwise too close to tell if one is within that margin. Signs are counted likewise. A percentage is null where the mean size is within the margin. Agreement between methods doesn't show that they're right.", "quantities": [{"quantity": "the threshold at 0 K of dissociative attachment, with the electron on what is lost, in eV", "methods_and_checks": ["A threshold is the least energy that an electron has to bring for the parts at rest, with no barrier or resonance calculated, and a negative one means that the step gives out energy. Single points in PySCF, in a triple-zeta basis with diffuse functions (quadruple zeta for CCSD(T)), on ωB97X-D3(BJ) structures, with a shared spin–orbit shift and, unless the value is vertical, zero-point energy. A member may never have been made. Each ion has the lowest form that any start reached. Other isomers weren't searched for, and may lie lower. Thresholds of attachment aren't checked against measurements."], "members": [{"member": "e⁻ + ZrH → Zr + H⁻", "note": "The doublet of ZrH lies too close to its quartet to be sure of its spin. One determinant may give only part of the spin–orbit lowering of the free Zr, so thresholds that produce it may be too high.", "ωB97M-V": 1.74, "PBE0-D3(BJ)": 2.23, "r²SCAN-D4": 2.21, "B2GP-PLYP-D3(BJ)": 1.88, "CCSD(T)": 1.63}, {"member": "e⁻ + ZrH2 → ZrH + H⁻", "note": "The doublet of ZrH lies too close to its quartet to be sure of its spin.", "ωB97M-V": 2.29, "PBE0-D3(BJ)": 2.28, "r²SCAN-D4": 2.19, "B2GP-PLYP-D3(BJ)": 2.48, "CCSD(T)": 2.35}, {"member": "e⁻ + ZrH3 → ZrH2 + H⁻", "ωB97M-V": 2.36, "PBE0-D3(BJ)": 2.36, "r²SCAN-D4": 2.29, "B2GP-PLYP-D3(BJ)": 2.54, "CCSD(T)": 2.43}, {"member": "e⁻ + ZrH4 → ZrH3 + H⁻", "ωB97M-V": 2.31, "PBE0-D3(BJ)": 2.35, "r²SCAN-D4": 2.3, "B2GP-PLYP-D3(BJ)": 2.49, "CCSD(T)": 2.36}], "agreement": {"margin": 0.05, "all methods": {"on_each_member's_sign": {"agree": 4, "disagree": 0}, "on_each_pair's_order": {"agree": 3, "disagree": 0, "too_close_to_tell": 3}}, "PBE0-D3(BJ) against ωB97M-V": {"on_each_member's_sign": {"agree": 4, "disagree": 0}, "on_each_pair's_order": {"agree": 3, "disagree": 0, "too_close_to_tell": 3}, "mean_difference": 0.13, "mean_absolute_difference_as_percent_of_the_mean_size": 6.2, "mean_absolute_difference_in_changes_between_members_as_percent_of_their_mean_size": 81.9}, "r²SCAN-D4 against ωB97M-V": {"on_each_member's_sign": {"agree": 4, "disagree": 0}, "on_each_pair's_order": {"agree": 3, "disagree": 0, "too_close_to_tell": 3}, "mean_difference": 0.0725, "mean_absolute_difference_as_percent_of_the_mean_size": 7.5, "mean_absolute_difference_in_changes_between_members_as_percent_of_their_mean_size": 94.1}, "B2GP-PLYP-D3(BJ) against ωB97M-V": {"on_each_member's_sign": {"agree": 4, "disagree": 0}, "on_each_pair's_order": {"agree": 4, "disagree": 0, "too_close_to_tell": 2}, "mean_difference": 0.173, "mean_absolute_difference_as_percent_of_the_mean_size": 7.9, "mean_absolute_difference_in_changes_between_members_as_percent_of_their_mean_size": 8.0}, "CCSD(T) against ωB97M-V": {"on_each_member's_sign": {"agree": 4, "disagree": 0}, "on_each_pair's_order": {"agree": 4, "disagree": 0, "too_close_to_tell": 2}, "mean_difference": 0.0175, "mean_absolute_difference_as_percent_of_the_mean_size": 3.3, "mean_absolute_difference_in_changes_between_members_as_percent_of_their_mean_size": 29.3}}}, {"quantity": "the threshold at 0 K of dissociative ionisation, in eV", "methods_and_checks": ["A threshold is the least energy that an electron has to bring for the parts at rest, with no barrier or resonance calculated, and a negative one means that the step gives out energy. Single points in PySCF, in a triple-zeta basis with diffuse functions (quadruple zeta for CCSD(T)), on ωB97X-D3(BJ) structures, with a shared spin–orbit shift and, unless the value is vertical, zero-point energy. A member may never have been made. Each ion has the lowest form that any start reached. Other isomers weren't searched for, and may lie lower. The check that follows covers only the members that are marked as within it. On 16 measured thresholds of dissociative ionisation (of halomethanes, three hydrides and three carbonyls), ωB97M-V is off by a mean of 0.25 eV (2.1%), which passes the limit of 3% that was set beforehand, as do its trends."], "members": [{"member": "e⁻ + ZrH → Zr⁺ + H + 2 e⁻", "note": "The doublet of ZrH lies too close to its quartet to be sure of its spin. One determinant may give only part of the spin–orbit lowering of the free Zr⁺, so thresholds that produce it may be too high.", "ωB97M-V": 9.06, "PBE0-D3(BJ)": 9.13, "r²SCAN-D4": 9.25, "B2GP-PLYP-D3(BJ)": 8.9, "CCSD(T)": 8.98}, {"member": "e⁻ + ZrH2 → ZrH⁺ + H + 2 e⁻", "ωB97M-V": 9.47, "PBE0-D3(BJ)": 9.52, "r²SCAN-D4": 9.67, "B2GP-PLYP-D3(BJ)": 9.5, "CCSD(T)": 9.63}, {"member": "e⁻ + ZrH3 → ZrH2⁺ + H + 2 e⁻", "ωB97M-V": 9.99, "PBE0-D3(BJ)": 9.98, "r²SCAN-D4": 10.12, "B2GP-PLYP-D3(BJ)": 10.01, "CCSD(T)": 10.12}, {"member": "e⁻ + ZrH4 → ZrH3⁺ + H + 2 e⁻", "ωB97M-V": 10.48, "PBE0-D3(BJ)": 10.39, "r²SCAN-D4": 10.49, "B2GP-PLYP-D3(BJ)": 10.43, "CCSD(T)": 10.5}], "agreement": {"margin": 0.05, "all methods": {"on_each_member's_sign": {"agree": 4, "disagree": 0}, "on_each_pair's_order": {"agree": 6, "disagree": 0}}, "PBE0-D3(BJ) against ωB97M-V": {"on_each_member's_sign": {"agree": 4, "disagree": 0}, "on_each_pair's_order": {"agree": 6, "disagree": 0}, "mean_difference": 0.005, "mean_absolute_difference_as_percent_of_the_mean_size": 0.6, "mean_absolute_difference_in_changes_between_members_as_percent_of_their_mean_size": 11.3}, "r²SCAN-D4 against ωB97M-V": {"on_each_member's_sign": {"agree": 4, "disagree": 0}, "on_each_pair's_order": {"agree": 6, "disagree": 0}, "mean_difference": 0.132, "mean_absolute_difference_as_percent_of_the_mean_size": 1.4, "mean_absolute_difference_in_changes_between_members_as_percent_of_their_mean_size": 13.2}, "B2GP-PLYP-D3(BJ) against ωB97M-V": {"on_each_member's_sign": {"agree": 4, "disagree": 0}, "on_each_pair's_order": {"agree": 6, "disagree": 0}, "mean_difference": -0.04, "mean_absolute_difference_as_percent_of_the_mean_size": 0.7, "mean_absolute_difference_in_changes_between_members_as_percent_of_their_mean_size": 13.4}, "CCSD(T) against ωB97M-V": {"on_each_member's_sign": {"agree": 4, "disagree": 0}, "on_each_pair's_order": {"agree": 6, "disagree": 0}, "mean_difference": 0.0575, "mean_absolute_difference_as_percent_of_the_mean_size": 1.0, "mean_absolute_difference_in_changes_between_members_as_percent_of_their_mean_size": 17.4}}}, {"quantity": "the threshold at 0 K of dissociative attachment, with the electron on what remains, in eV", "methods_and_checks": ["A threshold is the least energy that an electron has to bring for the parts at rest, with no barrier or resonance calculated, and a negative one means that the step gives out energy. Single points in PySCF, in a triple-zeta basis with diffuse functions (quadruple zeta for CCSD(T)), on ωB97X-D3(BJ) structures, with a shared spin–orbit shift and, unless the value is vertical, zero-point energy. A member may never have been made. Each ion has the lowest form that any start reached. Other isomers weren't searched for, and may lie lower. Thresholds of attachment aren't checked against measurements."], "members": [{"member": "e⁻ + ZrH → Zr⁻ + H", "note": "The doublet of ZrH lies too close to its quartet to be sure of its spin. One determinant may give only part of the spin–orbit lowering of the free Zr⁻, so thresholds that produce it may be too high.", "ωB97M-V": 2.21, "PBE0-D3(BJ)": 2.21, "r²SCAN-D4": 2.22, "B2GP-PLYP-D3(BJ)": 2.19, "CCSD(T)": 2.04}, {"member": "e⁻ + ZrH2 → ZrH⁻ + H", "note": "In the reference determinant of B2GP-PLYP-D3(BJ), ZrH⁻ is a mixture of spins (⟨S²⟩ is 2.27, against 2.00 for a pure triplet), which makes B2GP-PLYP-D3(BJ) less sure.", "ωB97M-V": 2.3, "PBE0-D3(BJ)": 2.25, "r²SCAN-D4": 2.26, "B2GP-PLYP-D3(BJ)": 2.3, "CCSD(T)": 2.13}, {"member": "e⁻ + ZrH3 → ZrH2⁻ + H", "note": "In the reference determinant of B2GP-PLYP-D3(BJ), ZrH2⁻ is a mixture of spins (⟨S²⟩ is 1.32, against 0.75 for a pure doublet), which makes B2GP-PLYP-D3(BJ) less sure.", "ωB97M-V": 2.42, "PBE0-D3(BJ)": 2.33, "r²SCAN-D4": 2.34, "B2GP-PLYP-D3(BJ)": 2.47, "CCSD(T)": 2.29}, {"member": "e⁻ + ZrH4 → ZrH3⁻ + H", "note": "The singlet of ZrH3⁻ lies too close to its triplet to be sure of its spin.", "ωB97M-V": 2.35, "PBE0-D3(BJ)": 2.16, "r²SCAN-D4": 2.16, "B2GP-PLYP-D3(BJ)": 2.37, "CCSD(T)": 2.37}], "agreement": {"margin": 0.05, "all methods": {"on_each_member's_sign": {"agree": 4, "disagree": 0}, "on_each_pair's_order": {"agree": 2, "disagree": 3, "too_close_to_tell": 1}}, "PBE0-D3(BJ) against ωB97M-V": {"on_each_member's_sign": {"agree": 4, "disagree": 0}, "on_each_pair's_order": {"agree": 3, "disagree": 0, "too_close_to_tell": 3}, "mean_difference": -0.0825, "mean_absolute_difference_as_percent_of_the_mean_size": 3.6, "mean_absolute_difference_in_changes_between_members_as_percent_of_their_mean_size": 89.7}, "r²SCAN-D4 against ωB97M-V": {"on_each_member's_sign": {"agree": 4, "disagree": 0}, "on_each_pair's_order": {"agree": 3, "disagree": 1, "too_close_to_tell": 2}, "mean_difference": -0.075, "mean_absolute_difference_as_percent_of_the_mean_size": 3.4, "mean_absolute_difference_in_changes_between_members_as_percent_of_their_mean_size": 94.1}, "B2GP-PLYP-D3(BJ) against ωB97M-V": {"on_each_member's_sign": {"agree": 4, "disagree": 0}, "on_each_pair's_order": {"agree": 5, "disagree": 0, "too_close_to_tell": 1}, "mean_difference": 0.0125, "mean_absolute_difference_as_percent_of_the_mean_size": 1.0, "mean_absolute_difference_in_changes_between_members_as_percent_of_their_mean_size": 33.8}, "CCSD(T) against ωB97M-V": {"on_each_member's_sign": {"agree": 4, "disagree": 0}, "on_each_pair's_order": {"agree": 4, "disagree": 1, "too_close_to_tell": 1}, "mean_difference": -0.112, "mean_absolute_difference_as_percent_of_the_mean_size": 5.3, "mean_absolute_difference_in_changes_between_members_as_percent_of_their_mean_size": 89.7}}}]}